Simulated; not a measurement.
{"formula": "GaCrAsO6", "space_group": "P4_2nm", "property": "band gap and magnetic moments under pressure", "method": {"name": "r²SCAN+U (U = 1 eV on Cr), from cells of slightly less and more volume with the shape and atoms relaxed, at 0 K", "program": "dft", "known_error": "In our tests of r²SCAN on nine mostly stiff crystals without moments, the gap's dE/d ln V was on average 1.0 eV from the measured one and its dE/dP 7 meV per GPa, though a soft crystal's error per GPa can be many times that, and those tests say nothing of a magnet's slopes."}, "notes": ["The remaining notes are on the crystal's structure and ground state.", "r²SCAN+U can choose the wrong magnetic order, or give one to a crystal that really has none."], "caution": "Some of these results are doubtful; see the notes after them.", "structure": {"cell": {"a": 4.417, "c": 8.721}, "sites": [["Ga", "2a", 0, 0, 0], ["Cr", "2a", 0, 0, 0.3307], ["As", "2a", 0, 0, 0.6647], ["O", "4c", 0.1882, 0.1882, 0.5043], ["O", "4c", 0.1957, 0.1957, 0.8239], ["O", "4c", 0.206, 0.206, 0.1684]], "relaxed_in": "r²SCAN+U (U = 1 eV on Cr)", "starting_structure": "a calculated one from the Alexandria database"}, "values": {"gap_slope_with_pressure_meV_per_GPa": 7.7, "gap_slope_with_log_volume_eV": -1.85, "least_direct_gap_slope_with_log_volume_eV": -1.95, "log_moment_slope_with_log_volume": 0.69, "hydrostatic_bulk_modulus_GPa": 240}, "ground_state": {"method": "r²SCAN+U", "program": "dft", "energy_above_hull_meV_per_atom": 36, "band_gap_eV": 0.38, "magnetic_order": "ferromagnetic"}, "notes_on_the_results": {"notes": ["With 1% less and more volume (steps of 0.01 in ln V), and the shape and atoms relaxed, in the same magnetic order, the pressure changes by +2.46 and −2.34 GPa, which is a bulk modulus of 240 GPa. Each 1% of volume changes a by 0.39% and c by 0.21%.", "The r²SCAN+U gap changes by +18 meV when squeezed and by −19 meV when stretched, so dE/d ln V is −1.85 eV and dE/dP is 7.7 meV per GPa.", "The least direct gap changes by +19 meV when squeezed and by −20 meV when stretched, so its dE/d ln V is −1.95 eV and its dE/dP is 8.1 meV per GPa.", "The integral of the spin density's size, which is 0.27 μB per atom, changes by −0.66% when squeezed and by +0.73% when stretched, so d ln m/d ln V is 0.69. The net moment doesn't change.", "Its elastic constants didn't settle whether the structure is mechanically stable, and these results are for it with its symmetry kept.", "The remaining notes are on the crystal's structure and ground state.", "In our tests on oxides of tetravalent or pentavalent Cr, so narrow a gap in r²SCAN with a U was typically a quarter of HSE06's. So it may be several times too narrow, though the only one that we could set against measurement was too wide."]}, "run_times": {"this_property": ["r²SCAN+U relaxation in a fixed cell, 5 runs (18 atoms, 216 k-points, spin-polarised): from 17 s (1 step) to 34 s (5 steps) on 16 vCPUs (AMD EPYC), summing to 2.0 min.", "r²SCAN+U single point with band energies, 3 runs (18 atoms, 216 k-points, bands at 34 k-points, spin-polarised): 16 to 21 s each on 16 vCPUs (AMD EPYC), summing to 56 s.", "Together these used 47 vCPU-minutes."]}}